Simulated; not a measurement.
{"formula": "RhSn3", "space_group": "Cmce", "property": "plasma frequency and Fermi velocity", "method": {"name": "r²SCAN", "program": "The DFT code and BoltzTraP2 26.3.1", "known_error": "In our tests on 28 metals, its plasma frequencies missed the measured ones by 13% in the median and were mostly too high, most of all in the magnets Fe and FeSn, at 1.7 and 2.6 times the measured."}, "notes": ["BoltzTraP2 interpolated the bands from 14049 irreducible k-points. The sums over the Fermi surface are at 300 K, without spin–orbit coupling. The plasma frequency is Drude's, unscreened. All electrons are taken to have one mean free path λ, which isn't calculated. Correlations that make electrons heavier are left out.", "The remaining notes are on the crystal's structure and ground state.", "r²SCAN puts grey tin, the reference for Sn, about 0.1 eV per atom too far below white tin, the metal (against the real difference in Mehl et al., arXiv:2010.07168). So a metal's formation energy can be about 0.1 eV too high for each Sn atom, as our fit to measured intermetallics also finds, with a wide scatter. That changes its energy above the hull only where elemental Sn is a competing phase."], "values": {"plasma_frequency_eV": 3.81, "rms_fermi_velocity_1e5_m_per_s": 6.33, "resistivity_times_mean_free_path_1e-16_ohm_m2": 23.5, "lowest_plasma_frequency_eV": 2.4, "highest_plasma_frequency_eV": 4.42, "resistivity_times_mean_free_path_along_best_axis_1e-16_ohm_m2": 18.2, "resistivity_times_mean_free_path_along_worst_axis_1e-16_ohm_m2": 46.7}, "structure": {"cell": {"a": 17.275, "b": 6.364, "c": 6.37}, "sites": [["Rh", "8d", 0.0836, 0, 0], ["Sn", "8f", 0, 0.1604, 0.3395], ["Sn", "16g", 0.1677, 0.1782, 0.6792]], "relaxed_in": "r²SCAN", "starting_structure": "a calculated one, made by putting other elements into a structure from the Materials Project or the Crystallography Open Database and relaxing it with the learned potential PET-OMat"}, "ground_state": {"method": "r²SCAN", "program": "dft", "energy_above_hull_meV_per_atom": 37, "magnetic_order": "none"}, "notes_on_the_results": {"notes": ["The plasma frequency is 4.42 eV along b, 4.27 along c and 2.40 along a, with a root mean square of 3.81. On their own k-mesh, these sums have 0.30 states per eV and atom at the Fermi level.", "The resistivity times λ is 18.2 × 10⁻¹⁶ Ω m² along b, 19.6 along c and 46.7 along a, with a harmonic mean of 23.5."]}, "run_times": {"this_property": ["r²SCAN single point with band energies, 29 runs (16 atoms, 144 k-points): from 14 s (bands at 42 k-points) to 2.0 min (bands at 1,170 k-points) on 16 vCPUs, summing to 34 min.", "BoltzTraP2, band interpolation and Boltzmann transport, 5 runs (16 atoms, 8 bands): from 3 s (42 irreducible k-points) to 17 s (1,782 irreducible k-points) on 4 vCPUs (AMD EPYC), summing to 37 s.", "BoltzTraP2, band interpolation and Boltzmann transport, 2 runs (16 atoms, 8 bands): 81 s (4,986 irreducible k-points) and 13 min (14,049 irreducible k-points) on 32 vCPUs (Intel Xeon).", "Together these used 17 vCPU-hours."]}}